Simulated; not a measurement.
{"film": "borophosphosilicate glass with three B and two P to 14 Si", "gas": "Xe", "method": "Plane-wave PAW DFT in VASP 6.6.1, at Γ, in fixed periodic cells with one neutral molecule or atom of the gas. The learned potential PET-MAD-S 1.6, with D3, proposed the sites and paths, and chose the optimiser's steps. Any structure here was then relaxed on r²SCAN+rVV10's own forces, with a cutoff of 400 eV and VASP's standard PAW datasets for most non-metals. Those settings also gave the vibrations, and leave multiple bonds such as N₂'s about 1% too long. Energies are single points at those structures, with more accurate datasets and a cutoff of 600 eV, in r²SCAN+rVV10, rev-vdW-DF2, PBE0-D3(BJ) and r²SCAN. The last lacks long-range dispersion, and any of them may prefer another site or path than the first's. Spin is assumed to be absent. Energies have no zero-point or thermal term, unless they say so.", "cells": "The film is modelled by 5 periodic cells, with no surface, which were chosen from 12 for a low energy and a wide gap. Each was built from chosen groups, with no dangling bond, by Wooten, Winer and Weaire's bond switching on our own rough springs, at a chosen 2.18 g/cm³, so its chemistry is assumed, and a deposited film has more defects. The learned potential PET-MAD-S 1.6 then relaxed each, with or without a brief anneal, and kept whichever of 40 or more local disturbances lowered it, and r²SCAN+rVV10 relaxed it to zero stress. This case tried 5 of them, with their atoms relaxed again in VASP.", "check_against_measurements": "This case has no verdict of its own. r²SCAN+rVV10's medians, with zero-point energy, were compared with measurements by marks that were set beforehand. Plain, melt-quenched amorphous SiO₂ passes, against silica glass. For He, Ne, H₂, O₂, Ar and N₂ the barriers to diffusion are off by 0.11 eV (14%) on average, and the permeabilities, at 200 to 1,000 °C, by a factor of 5. With Kr too, the permeabilities' activation energies are off by 0.16 eV (19%). Ar's barriers are too high, and O₂'s and N₂'s too low. SiO₂ of ordinary density that was built by bond switching is too open: its permeabilities are about 30 times too high, and their activation energies just miss their mark of 25%. A looser set of four barriers to diffusion, whose real films may differ from these cells, is off by 44%, and misses its mark of 35%. He's in amorphous ZrSiO₄ is within 1%, and water's is too low by under 10% in SiO₂ and by about a quarter in porous SiCOH, but H₂'s in hydrogenated carbon is six times too high. Against membranes that probably have pores or defects, with no mark, the activation energies of He and H₂ in SiC:H are six to eight times too high, and in the most methylated SiCOH, He's is about 20% too high and CO₂'s a third of the measured one. So a deposited film may pass a gas far more easily than these cells do.", "known_errors": "These are of the barrier to permeation in r²SCAN+rVV10, with percentages of the values' mean size. A case's cells scatter by 0.42 eV (37%) on average, as a standard deviation, so a median of five is itself rough. In cells of 22 films, nearly all of light elements, eight k-points or single points in a second code (our DFT code) each moved it by under 0.01 eV (under 1%) on average. Relaxing at the final settings moved it by 0.02 eV (1%), mostly through one cell that fell by a fifth. In the learned potential, eight copies of the cell with one molecule lowered it by 0.04 eV (3%) on average, and by up to 0.12 eV, in the 20 that converged. A harder search from another seed gave the same value, to 0.03 eV, in 24 of 28 cells, a lower one in two, a higher one in one, and no path in one. ", "film_alone": {"atoms_in_a_cell": {"Si": 28, "B": 6, "P": 4, "O": 75}, "density_g_per_cm3": 2.26, "median_gap_at_Γ_eV": {"r²SCAN+rVV10": 5.76, "rev-vdW-DF2": 5.02, "PBE0-D3(BJ)": 7.77, "r²SCAN": 5.89}}, "definitions": "A cell's path is the lowest that was found on which the gas can go on without end, in any one direction, through the periodic film. A window is a narrow place between two voids, and a top is a maximum of the energy along a path. The barrier to permeation is the highest top's energy minus the free gas's, and is negative where the whole path lies below that. The barrier to diffusion is that top's energy minus the cell's lowest site's, for a gas that has come to equilibrium among the sites. The gas has to stay whole, with no new covalent bond, though it may bind to a metal's ion, and H₂O, NH₃, HF and H₂ to any cation. Nothing here includes pinholes, cracks, grain boundaries, pores wider than a cell or transport after a reaction, any of which can carry far more in a real film. The potential searched the windows, dropping any hop in which the gas reacts, and it alone shows that a path joins up. DFT converged those of its tops that could be the highest, and their rivals, and then relaxed to both sides of the highest. A ring is a loop of the film's bonds at that top. The gas is followed in straight lines from the top to the minima on both sides, and may cross the smallest ring well before or after the top, which counts only if that ring is still whole. A larger ring is also named if one was found around the gas at the top. A top's lowest vibration is taken for the one along the path, and is left out. The gas's vibrations are harmonic, with the film held. One whose force constant is negative or under 0.05 eV/Å² is listed as soft, and is raised to that wherever it's used. The film's strain energy is that of its atoms as they stand, with the gas taken away, minus the relaxed film's. Two of the film's atoms count as bonded up to 0.33 Å beyond their covalent radii's sum, but not a metal to a metal, Si or Ge, nor two cations that only share an edge. A bond is listed as broken or made only if their distance also changes by more than 0.5 Å.", "cells_with_a_value": 5, "doubts": ["Some of these results are doubtful; see the notes after them."], "median_barrier_to_permeation_eV": {"r²SCAN+rVV10": 2.41, "rev-vdW-DF2": 2.33, "PBE0-D3(BJ)": 2.46, "r²SCAN": 2.84}, "methods_with_dispersion_agree_on_that": {"on_the_sign": true, "spread_eV": 0.13, "as_a_percent_of_r²SCAN+rVV10's": 5}, "median_barrier_to_diffusion_eV": {"r²SCAN+rVV10": 2.43, "rev-vdW-DF2": 2.28, "PBE0-D3(BJ)": 2.49, "r²SCAN": 2.47}, "r²SCAN+rVV10's_medians_with_the_gas's_zero-point_energy_eV": {"permeation": 2.42, "diffusion": 2.43}, "rough_permeability": {"about": "By transition-state theory at each cell's highest top alone: (kT/h) × (q_top/q_gas) × exp(−E/kT) × L²/(3V) ÷ RT. E is the barrier to permeation with no zero-point energy, L the path's repeat and V the cell's volume. q_top is the partition function of the gas's vibrations there, less the lowest, and q_gas the free ideal gas's in a unit volume, both from the bottoms of their wells. Every method takes r²SCAN+rVV10's vibrations. For a dilute gas, the flux through a film is this times the difference in pressure, divided by the thickness. It leaves out other paths and tops, tunnelling, the film's own motion and any change in the film on heating. It's therefore uncertain by a power of ten at best, and by many where the barrier is high, the film is cold or the cells differ.", "median_log10_of_mol_per_m_s_Pa": {"25 °C": {"r²SCAN+rVV10": -55.6, "rev-vdW-DF2": -54.2, "PBE0-D3(BJ)": -56.5, "r²SCAN": -62.8}, "200 °C": {"r²SCAN+rVV10": -40.4, "rev-vdW-DF2": -39.5, "PBE0-D3(BJ)": -41.0, "r²SCAN": -45.0}, "400 °C": {"r²SCAN+rVV10": -32.7, "rev-vdW-DF2": -32.1, "PBE0-D3(BJ)": -33.1, "r²SCAN": -35.9}, "900 °C": {"r²SCAN+rVV10": -24.9, "rev-vdW-DF2": -24.5, "PBE0-D3(BJ)": -25.1, "r²SCAN": -26.7}}, "r²SCAN+rVV10's_in_each_cell": {"25 °C": [-55.6, -64.7, -73.1, -48.0, -40.6], "200 °C": [-40.4, -46.2, -51.4, -35.6, -30.8], "400 °C": [-32.7, -36.8, -40.4, -29.3, -25.8], "900 °C": [-24.9, -27.2, -29.3, -22.9, -20.7]}}, "by_cell": {"cell 1": {"search": "The potential tried 74 windows and relaxed 21 hops among 25 sites, in 15,828 force calls. The path repeats after 11.6 Å. DFT was run at 1 of its 3 tops, and at 7 of rival paths.", "highest_top": {"energy_above_the_free_gas_eV": {"r²SCAN+rVV10": 2.41, "rev-vdW-DF2": 2.33, "PBE0-D3(BJ)": 2.46, "r²SCAN": 2.84}, "r²SCAN+rVV10": {"it_is": "a converged saddle", "zero-point_energy_above_the_free_gas's_eV": 0.02, "gas's_wavenumbers_per_cm": [90, 150], "nearest_contacts_Å": "Xe···O 2.83, Xe···O 3.01, Xe···B 3.03, Xe···O 3.03, Xe···O 3.05, Xe···O 3.18", "gas's_Bader_charge": 0.07, "from_its_centre_to_the_untouched_film's_nearest_atom_Å": 1.57, "film's_largest_move_Å": "O 1.34", "film's_strain_energy_eV": 1.62, "film's_bonds_changed": "none", "film's_atoms_within_4_Å_of_that_centre": "O 0.96 -2.04 -1.71; O -2.51 1.60 -0.48; B 0.54 -1.22 -2.72; O 0.74 0.73 2.85; O -1.22 2.24 1.67; O 1.08 -0.01 -2.99; P -1.79 2.62 0.25; O -0.49 3.16 -0.47; Si 0.03 -3.15 -0.94; O 2.80 -0.56 1.65; Si -0.77 1.30 2.95; O 0.58 -3.24 0.56; Si 1.70 -0.58 2.87; O -1.63 -2.94 -0.93; O 0.91 -1.99 2.84; O -1.72 0.01 3.15; Si 0.19 -3.26 2.12; O -0.50 -1.72 -3.46"}}, "barrier_to_diffusion_eV": {"r²SCAN+rVV10": 2.43, "rev-vdW-DF2": 2.28, "PBE0-D3(BJ)": 2.49, "r²SCAN": 2.47}, "the_step_across_that_top_in_r²SCAN+rVV10": {"gas's_move_Å": 7.5, "film's_largest_move_Å": 0.5, "smallest_ring_found_that_the_gas_passes_through": "Si₆BP₂O₉", "top_above_the_minima_on_its_two_sides,_at_the_relaxations'_settings_eV": [2.43, 2.16]}}, "cell 2": {"search": "The potential tried 72 windows and relaxed 38 hops among 21 sites, in 25,693 force calls. The path repeats after 11.7 Å. DFT was run at 3 of its 4 tops, and at 0 of rival paths.", "highest_top": {"energy_above_the_free_gas_eV": {"r²SCAN+rVV10": 2.95, "rev-vdW-DF2": 2.99, "PBE0-D3(BJ)": 3.0, "r²SCAN": 3.37}, "r²SCAN+rVV10": {"it_is": "a converged saddle", "zero-point_energy_above_the_free_gas's_eV": 0.02, "gas's_wavenumbers_per_cm": [90, 170], "nearest_contacts_Å": "Xe···B 2.68, Xe···O 2.78, Xe···O 2.89, Xe···O 3.00, Xe···O 3.05, Xe···O 3.08", "gas's_Bader_charge": 0.08, "from_its_centre_to_the_untouched_film's_nearest_atom_Å": 1.62, "film's_largest_move_Å": "O 1.95", "film's_strain_energy_eV": 1.75, "part_of_that_which_stays_once_the_film_is_relaxed_without_the_gas_eV": 0.14, "film's_bonds_changed": "none", "film's_atoms_within_4_Å_of_that_centre": "B -2.67 -0.19 -0.06; O 2.77 0.27 -0.05; O -2.50 -1.10 0.96; O 1.78 -2.33 0.64; O -0.82 2.94 -0.06; O -2.69 -0.60 -1.38; O -2.88 1.12 0.28; Si 2.85 -1.15 0.73; Si 2.60 1.45 -1.15; O 1.69 2.74 -0.80; O 2.02 0.83 -2.51; Si -2.42 2.57 -0.28; Si -1.97 -1.05 -2.76; O -1.02 -2.35 -2.55; Si -2.37 -0.98 2.57; O -1.99 0.50 3.06; O -1.15 0.10 -3.54; Si 0.32 3.60 -1.02; O 2.92 -0.69 2.31; O -1.22 -1.95 3.15"}}, "barrier_to_diffusion_eV": {"r²SCAN+rVV10": 3.21, "rev-vdW-DF2": 3.21, "PBE0-D3(BJ)": 3.27, "r²SCAN": 3.27}, "the_step_across_that_top_in_r²SCAN+rVV10": {"gas's_move_Å": 4.4, "film's_largest_move_Å": 1.6, "smallest_ring_found_that_the_gas_passes_through": "Si₇BO₈", "top_above_the_minima_on_its_two_sides,_at_the_relaxations'_settings_eV": [0.11, 2.29]}}, "cell 3": {"search": "The potential tried 72 windows and relaxed 27 hops among 22 sites, in 19,382 force calls. The path repeats after 16.3 Å. DFT was run at 1 of its 8 tops, and at 2 of rival paths.", "highest_top": {"energy_above_the_free_gas_eV": {"r²SCAN+rVV10": 3.45, "rev-vdW-DF2": 3.45, "PBE0-D3(BJ)": 3.35, "r²SCAN": 3.88}, "r²SCAN+rVV10": {"it_is": "a converged saddle", "zero-point_energy_above_the_free_gas's_eV": 0.02, "gas's_wavenumbers_per_cm": [140, 180], "nearest_contacts_Å": "Xe···O 2.71, Xe···B 2.82, Xe···O 2.84, Xe···O 2.91, Xe···O 2.92, Xe···O 2.92", "gas's_Bader_charge": 0.07, "from_its_centre_to_the_untouched_film's_nearest_atom_Å": 2.01, "film's_largest_move_Å": "O 2.28", "film's_strain_energy_eV": 1.47, "film's_bonds_changed": {"broken": {"B–O": 1}, "made": {"B–O": 1}}, "film's_atoms_within_4_Å_of_that_centre": "O 0.40 -2.46 1.06; B -2.23 1.61 0.64; O 1.71 -1.86 -1.29; O -1.67 2.35 -0.38; O 0.74 2.23 -1.73; O -1.03 -0.69 2.65; Si -0.87 2.18 -1.81; O -1.73 1.50 1.91; O -1.38 0.86 -2.61; O 2.87 0.62 -1.14; B -1.20 0.66 2.86; Si 1.55 -2.85 0.01; Si -0.30 -2.15 2.48; Si 2.28 2.12 -1.19; Si 2.68 -0.75 -1.97; O 2.36 2.64 0.32; O -3.42 0.93 0.42; B -1.46 -0.34 -3.26; O -2.01 -3.18 -0.90; O 2.06 -0.23 -3.36; O -0.41 -0.99 -3.82"}}, "barrier_to_diffusion_eV": {"r²SCAN+rVV10": 3.58, "rev-vdW-DF2": 3.49, "PBE0-D3(BJ)": 3.48, "r²SCAN": 3.62}, "the_step_across_that_top_in_r²SCAN+rVV10": {"gas's_move_Å": 4.3, "film's_largest_move_Å": 1.2, "smallest_ring_found_that_the_gas_passes_through": "Si₅B₂O₇", "top_above_the_minima_on_its_two_sides,_at_the_relaxations'_settings_eV": [2.45, 1.79]}}, "cell 4": {"search": "The potential tried 71 windows and relaxed 8 hops among 22 sites, in 8,195 force calls. The path repeats after 16.2 Å. DFT was run at 1 of its 4 tops, and at 0 of rival paths.", "highest_top": {"energy_above_the_free_gas_eV": {"r²SCAN+rVV10": 1.97, "rev-vdW-DF2": 1.98, "PBE0-D3(BJ)": 1.99, "r²SCAN": 2.39}, "r²SCAN+rVV10": {"it_is": "a converged saddle", "zero-point_energy_above_the_free_gas's_eV": 0.02, "gas's_wavenumbers_per_cm": [130, 150], "nearest_contacts_Å": "Xe···O 2.87, Xe···O 2.94, Xe···O 2.96, Xe···O 2.98, Xe···O 3.03, Xe···O 3.04", "gas's_Bader_charge": 0.06, "from_its_centre_to_the_untouched_film's_nearest_atom_Å": 0.87, "film's_largest_move_Å": "O 2.47", "film's_strain_energy_eV": 0.78, "film's_bonds_changed": {"broken": {"Si–O": 1}, "made": {"Si–O": 1}}, "film's_atoms_within_4_Å_of_that_centre": "O 1.24 1.21 2.29; O -1.31 0.33 -2.61; O 0.82 -1.58 -2.37; O -1.33 1.96 1.81; O -0.01 -2.99 -0.53; O -2.67 1.37 -0.50; O 1.99 -1.43 1.93; O 2.27 -2.14 -0.50; Si 2.45 0.16 2.23; Si 0.14 2.39 2.30; Si -0.49 -0.94 -3.17; P 1.21 -2.79 -1.48; Si -2.75 1.69 1.10; Si -2.73 0.95 -2.06; O 3.43 0.52 1.01; P 2.72 -2.48 1.01; O -2.52 -2.96 0.15; O -3.41 0.44 1.87; O 0.64 3.65 1.40"}}, "barrier_to_diffusion_eV": {"r²SCAN+rVV10": 2.14, "rev-vdW-DF2": 2.05, "PBE0-D3(BJ)": 2.14, "r²SCAN": 2.2}, "the_step_across_that_top_in_r²SCAN+rVV10": {"gas's_move_Å": 8.7, "film's_largest_move_Å": 0.3, "smallest_ring_found_that_the_gas_passes_through": "Si₅P₂O₇", "top_above_the_minima_on_its_two_sides,_at_the_relaxations'_settings_eV": [1.86, 2.09]}}, "cell 5": {"search": "The potential tried 71 windows and relaxed 11 hops among 12 sites, in 8,391 force calls. The path repeats after 16.9 Å. DFT was run at 3 of its 6 tops, and at 0 of rival paths.", "highest_top": {"energy_above_the_free_gas_eV": {"r²SCAN+rVV10": 1.55, "rev-vdW-DF2": 1.61, "PBE0-D3(BJ)": 1.56, "r²SCAN": 1.96}, "r²SCAN+rVV10": {"it_is": "a converged saddle", "zero-point_energy_above_the_free_gas's_eV": 0.01, "gas's_wavenumbers_per_cm": [60, 150], "nearest_contacts_Å": "Xe···O 2.84, Xe···O 2.99, Xe···O 3.02, Xe···O 3.07, Xe···O 3.19, Xe···P 3.22", "gas's_Bader_charge": 0.06, "from_its_centre_to_the_untouched_film's_nearest_atom_Å": 2.22, "film's_largest_move_Å": "O 0.92", "film's_strain_energy_eV": 1.01, "film's_bonds_changed": "none", "film's_atoms_within_4_Å_of_that_centre": "O 1.02 -1.25 2.34; O 0.35 1.19 -2.72; O 0.09 2.91 -0.80; O -2.03 -0.55 -2.24; O -1.60 -2.17 1.70; P -0.39 2.42 -2.08; Si -0.06 -2.45 2.15; O -1.94 2.01 -2.09; O 0.59 -3.35 0.98; P -2.81 0.66 -2.29; Si 2.63 -1.29 2.24; O 3.28 -1.59 0.79; O 1.47 2.13 2.70; O 3.31 1.98 0.81"}}, "barrier_to_diffusion_eV": {"r²SCAN+rVV10": 1.69, "rev-vdW-DF2": 1.63, "PBE0-D3(BJ)": 1.68, "r²SCAN": 1.72}, "the_step_across_that_top_in_r²SCAN+rVV10": {"gas's_move_Å": 3.8, "film's_largest_move_Å": 0.9, "smallest_ring_found_that_the_gas_passes_through": "Si₇BP₃O₁₁", "top_above_the_minima_on_its_two_sides,_at_the_relaxations'_settings_eV": [0.49, 1.06]}}}, "notes_on_the_results": {"doubts": ["In cell 1, r²SCAN+rVV10 failed at 2 of the proposed tops, which the path then had to avoid, so it may be too high.", "At cell 3's highest top, the film has settled 0.64 eV below its first form, even with the gas taken out, so that energy counts from the settled film.", "At cell 4's highest top, the film has settled 0.28 eV below its first form, even with the gas taken out, so that energy counts from the settled film."]}, "run_times": ["r²SCAN+rVV10 relaxation and vibrations of the free gas, in VASP (1 atoms): 48 s on 16 vCPUs (AMD EPYC).", "single points in r²SCAN+rVV10, then rev-vdW-DF2, then r²SCAN, then PBE0-D3(BJ), in VASP, 18 runs (1 to 114 atoms): 169 to 1,888 s each on 16 vCPUs (AMD EPYC, Intel Xeon).", "r²SCAN+rVV10 relaxation of the film alone, in VASP, 13 runs (113 atoms): 315 to 3,378 s each on 16 vCPUs (AMD EPYC, Intel Xeon).", "the search for sites and paths with the learned potential PET-MAD-S 1.6, 5 runs (114 atoms): 2,487 to 6,416 s each on 16 vCPUs (AMD EPYC).", "r²SCAN+rVV10 relaxation of the gas at a site, in VASP, 13 runs (114 atoms): 174 to 585 s each on 16 vCPUs (AMD EPYC, Intel Xeon).", "r²SCAN+rVV10 search for the saddle at a top, in VASP, 18 runs (114 atoms): 356 to 4,388 s each on 16 vCPUs (AMD EPYC, Intel Xeon).", "r²SCAN+rVV10 relaxations from both sides of the highest top, in VASP, 5 runs (114 atoms): 1,156 to 1,698 s each on 16 vCPUs (AMD EPYC, Intel Xeon).", "single points in r²SCAN+rVV10, in VASP, 10 runs (113 atoms): 248 to 544 s each on 16 vCPUs (AMD EPYC, Intel Xeon).", "r²SCAN+rVV10 vibrations of the gas in the held film, in VASP, 10 runs (114 atoms): 344 to 935 s each on 16 vCPUs (AMD EPYC, Intel Xeon)."]}